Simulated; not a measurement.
{"material": "amorphous B₆₁H₃₃C₆ at 1.911 g/cm³", "family": "covalent amorphous films", "design": {"base": "B", "second": "H", "second_percent": 33, "third": "C", "third_percent": 6, "fourth": null, "fourth_percent": 0, "packing": 92}, "nominal_atomic_percent": {"B": 61.0, "C": 6.0, "H": 33.0}, "method": "One cell of this glass, which learned potentials quenched from the melt and DFT then relaxed. One cell's values scatter about the glass's. Springs hindered gas molecules from forming while it was hot, and where there is Si they also hinder any O from bonding to C or H. The density is an input. So fast a quench leaves far more dangling bonds than a real film has, and the composition may really crystallise or unmix. VASP then calculated the cells in r²SCAN+rVV10 at one k-point, without spin. A cell counts as relaxed if no force is over 0.15 eV/Å. A learned potential proposes how the ions follow a strain or a field, and directions in which it slides are pinned. That can leave one cell's modulus a fifth too high. The moduli are Voigt's averages, an upper bound. Neighbours are counted within 0.4 Å of the sum of their covalent radii but not across four-membered rings, and their means are over the atoms other than hydrogen. The mean bond length averages each kind of bond's median, and leaves out bonds to hydrogen. The formation energy is from the elements' crystals and molecules, whose runs had their own cutoff and k-meshes, with no correction. The electrons' responses are plain r²SCAN's. The spectrum is of independent electrons on a finer mesh, with the empty bands raised by HSE06's shift. The index is at 633 nm, from ε∞ in a finite field, with that spectrum's dispersion. A defect's absorption can pull a cell's index below √ε∞.", "check_against_measurements": {"summary": "Against measurements on deposited films, at their measured densities, this method's mean error, and its root-mean-square error in a change, were: Young's modulus 15% high and 31% (9 cases, and 4 with no value); index 31% high and 76% (10 cases, and 7 with no value); dielectric constant κ 4% low and 23% (13 cases, and 1 with no value). Over amorphous materials of all sorts, they were 1% high and 2% for 50 bond lengths, and 1% high and 13% for 53 coordination numbers. The index did no better than predicting no change. No formation energy or thermal conductivity was compared.", "properties": {"Young's modulus": {"bar": "missed, with an error in a change of 31%, against a bar of 22% and 143% for predicting no change", "least_change_taken_as_resolved": "37%"}, "dielectric constant κ": {"bar": "missed, with an error in a change of 23%, against a bar of 15% and 40% for predicting no change", "least_change_taken_as_resolved": "27%"}, "mean bond length": {"bar": "missed, with an error in a change of 2.7% among films, against a bar of 2% and 22% for predicting no change", "least_change_taken_as_resolved": "4%"}, "mean coordination number": {"bar": "missed, with an error in a change of 13% (15% among films), against a bar of 10% and 69% for predicting no change", "least_change_taken_as_resolved": "17%"}}, "failed": {"refractive index": "an error in a change of 76%, against a bar of 3.5% and 18% for predicting no change"}}, "caution": "Some of these results are doubtful; see the notes after them.", "atoms_in_the_cell": {"B": 79, "C": 8, "H": 43}, "density_g_per_cm3": 1.911, "youngs_modulus_gpa": 170.21, "mean_coordination": 5.77, "mean_bond_length_angstrom": 1.75, "formation_energy_ev_per_atom": 0.114, "pressure_gpa": 9.154, "bulk_modulus_gpa": 117.7, "shear_modulus_gpa": 67.599, "hse06_gap_between_levels_at_gamma_ev": 0.975, "failures": ["It gave no response to a field. The electrons didn't reach self-consistency."], "structure_from_the_learned_potential": {"cubic_cell_side_angstrom": 9.522, "positions_angstrom": {"B": [[1.087, 4.158, 8.136], [7.321, 6.362, 0.848], [2.764, 0.563, 2.468], [4.214, 0.756, 1.553], [6.935, 7.768, 5.443], [0.202, 8.386, 8.732], [3.164, 7.746, 0.886], [7.31, 6.501, 2.698], [8.337, 2.978, 4.486], [7.509, 9.023, 2.731], [0.6, 2.848, 6.689], [8.83, 6.371, 1.727], [2.272, 3.314, 7.191], [0.928, 0.376, 7.939], [8.664, 0.667, 0.904], [3.467, 4.246, 6.388], [0.539, 7.406, 2.734], [0.047, 2.337, 3.399], [5.938, 9.016, 6.065], [2.67, 0.252, 7.617], [1.621, 8.863, 6.652], [0.154, 6.877, 7.71], [4.452, 8.858, 0.583], [0.09, 6.998, 6.012], [3.848, 8.73, 2.222], [8.169, 8.0, 8.086], [0.065, 1.431, 2.055], [9.455, 0.089, 4.789], [2.074, 0.627, 9.279], [7.83, 1.422, 4.859], [0.578, 3.037, 4.811], [6.94, 0.906, 6.395], [8.89, 2.256, 0.628], [6.868, 7.111, 8.815], [1.177, 4.623, 4.745], [8.631, 8.152, 5.298], [1.392, 0.475, 1.409], [2.074, 8.511, 1.998], [8.167, 3.652, 1.16], [2.243, 3.326, 5.418], [6.139, 5.54, 1.858], [8.969, 8.48, 3.583], [7.415, 7.725, 3.826], [6.017, 8.863, 3.954], [7.865, 8.026, 0.223], [8.611, 0.658, 6.231], [9.281, 4.692, 1.939], [1.472, 6.207, 5.272], [8.549, 5.172, 0.383], [0.996, 5.749, 2.094], [3.87, 0.824, 9.394], [9.323, 5.622, 5.052], [2.771, 1.598, 1.026], [2.801, 5.07, 4.962], [3.025, 8.119, 7.285], [9.209, 1.43, 8.741], [7.088, 6.552, 7.113], [1.561, 8.549, 0.335], [8.642, 0.662, 3.375], [0.804, 5.989, 3.733], [9.028, 4.039, 5.687], [8.154, 3.833, 2.946], [9.363, 5.331, 8.429], [5.943, 0.816, 4.945], [6.876, 0.869, 3.511], [8.538, 5.489, 3.327], [7.623, 8.817, 6.664], [5.677, 6.884, 6.189], [2.745, 4.753, 7.914], [3.138, 8.719, 8.975], [8.912, 4.08, 7.382], [6.877, 4.641, 0.527], [5.544, 6.741, 7.866], [6.872, 4.963, 3.37], [1.496, 5.941, 8.24], [1.652, 7.05, 6.845], [8.53, 5.756, 6.854], [4.627, 7.983, 6.961], [6.644, 3.863, 2.054]], "C": [[1.436, 9.487, 5.229], [7.57, 9.175, 1.17], [3.682, 5.064, 3.695], [6.018, 3.91, 8.981], [4.894, 3.656, 6.165], [2.785, 3.114, 1.382], [9.505, 1.462, 7.243], [4.66, 8.185, 3.457]], "H": [[2.836, 2.521, 4.785], [1.961, 0.913, 5.256], [5.684, 4.38, 6.32], [5.471, 8.374, 0.286], [4.96, 3.929, 9.217], [6.653, 0.136, 0.816], [5.141, 9.174, 7.125], [4.972, 1.475, 4.831], [6.142, 4.295, 7.988], [5.079, 1.423, 1.96], [6.489, 1.705, 2.801], [2.694, 1.116, 3.496], [3.327, 1.019, 7.016], [2.337, 3.786, 0.672], [5.013, 3.306, 5.147], [4.896, 7.156, 3.239], [3.419, 6.604, 0.837], [1.896, 6.292, 9.275], [5.009, 5.813, 1.705], [3.464, 4.783, 8.837], [2.806, 2.458, 7.775], [8.046, 3.434, 7.833], [3.944, 4.05, 3.413], [7.753, 3.708, 5.353], [4.619, 5.55, 3.896], [2.267, 3.269, 2.327], [3.255, 5.482, 6.165], [6.321, 2.862, 8.963], [4.562, 1.466, 8.681], [5.803, 3.053, 2.087], [3.814, 3.444, 1.504], [6.333, 4.913, 4.409], [6.662, 1.647, 7.273], [5.084, 6.228, 5.423], [5.067, 2.81, 6.819], [3.243, 5.544, 2.83], [1.808, 7.766, 2.967], [1.942, 5.81, 1.416], [1.102, 3.696, 9.212], [1.993, 8.868, 4.532], [0.398, 2.412, 9.401], [4.788, 5.968, 8.328], [3.984, 8.15, 4.317]]}}, "structure_relaxed_by_dft": {"cubic_cell_side_angstrom": 9.522, "positions_angstrom": {"B": [[1.075, 4.213, 8.175], [7.334, 6.379, 0.878], [2.796, 0.616, 2.501], [4.248, 0.748, 1.587], [6.893, 7.808, 5.543], [0.208, 8.361, 8.869], [3.174, 7.733, 0.965], [7.26, 6.547, 2.774], [8.312, 2.942, 4.546], [7.784, 9.101, 2.647], [0.646, 2.815, 6.689], [8.82, 6.394, 1.784], [2.273, 3.491, 7.171], [0.954, 0.346, 7.971], [8.7, 0.697, 0.759], [3.418, 4.263, 6.176], [0.597, 7.389, 2.805], [9.415, 2.497, 3.284], [5.971, 9.114, 6.166], [2.693, 0.254, 7.706], [1.712, 8.811, 6.698], [0.025, 6.842, 7.72], [4.493, 8.814, 0.651], [0.028, 6.981, 6.067], [3.877, 8.725, 2.31], [8.293, 8.023, 8.123], [0.066, 1.421, 2.041], [0.017, 0.06, 4.866], [2.098, 0.61, 9.325], [7.782, 1.422, 4.921], [0.52, 3.039, 4.78], [6.966, 0.98, 6.474], [8.911, 2.301, 0.669], [6.964, 7.134, 8.689], [1.15, 4.58, 4.83], [8.619, 8.196, 5.395], [1.425, 0.506, 1.445], [2.113, 8.54, 2.066], [8.096, 3.647, 1.187], [2.045, 3.147, 5.483], [6.115, 5.578, 1.871], [9.042, 8.474, 3.645], [7.346, 7.86, 3.819], [5.869, 8.799, 4.304], [7.988, 7.943, 0.266], [8.641, 0.63, 6.265], [9.23, 4.695, 2.019], [1.417, 6.145, 5.419], [8.515, 5.137, 0.425], [0.946, 5.822, 2.113], [3.925, 0.771, 9.408], [9.34, 5.678, 4.966], [2.827, 1.619, 1.012], [2.677, 5.253, 4.579], [3.056, 8.09, 7.381], [9.272, 1.438, 8.757], [7.028, 6.341, 6.943], [1.583, 8.556, 0.412], [8.739, 0.694, 3.46], [1.149, 5.923, 3.782], [9.003, 4.052, 5.713], [8.081, 3.843, 2.973], [9.263, 5.265, 8.464], [5.96, 0.872, 5.01], [6.898, 0.689, 3.6], [8.434, 5.495, 3.441], [7.594, 8.866, 6.783], [5.65, 6.755, 6.185], [2.519, 5.157, 7.586], [3.183, 8.675, 9.038], [8.903, 4.022, 7.401], [6.807, 4.647, 0.531], [5.608, 6.634, 7.863], [6.786, 4.973, 3.393], [1.291, 5.996, 8.44], [1.666, 6.899, 6.974], [8.52, 5.652, 6.777], [4.625, 7.914, 6.992], [6.57, 3.866, 2.081]], "C": [[1.535, 9.389, 5.266], [7.668, 9.174, 1.116], [3.691, 5.01, 3.471], [5.963, 3.906, 8.955], [4.831, 3.646, 6.056], [2.932, 3.174, 1.174], [0.034, 1.459, 7.256], [4.574, 8.169, 3.63]], "H": [[2.755, 2.431, 4.862], [2.116, 0.785, 5.292], [5.602, 4.36, 6.33], [5.517, 8.334, 0.345], [4.889, 4.015, 9.096], [6.704, 0.079, 0.798], [4.99, 9.2, 6.98], [4.992, 1.524, 4.834], [6.204, 4.191, 7.943], [5.115, 1.44, 1.941], [6.415, 1.38, 2.786], [2.712, 1.166, 3.532], [3.282, 1.067, 7.083], [2.931, 3.736, 0.246], [5.027, 3.365, 5.024], [4.807, 7.125, 3.446], [3.359, 6.573, 0.888], [1.718, 6.345, 9.449], [5.021, 5.946, 1.664], [3.416, 5.313, 8.336], [2.979, 2.776, 7.793], [8.025, 3.351, 7.796], [3.814, 3.93, 3.373], [7.743, 3.778, 5.376], [4.653, 5.394, 3.768], [2.151, 3.577, 1.819], [3.414, 5.45, 5.734], [6.182, 2.837, 9.043], [4.621, 1.413, 8.701], [5.744, 3.035, 2.137], [3.892, 3.384, 1.635], [6.26, 4.906, 4.439], [6.715, 1.743, 7.342], [4.993, 6.265, 5.345], [4.936, 2.759, 6.676], [3.421, 5.408, 2.503], [1.811, 7.89, 3.072], [1.869, 5.733, 1.41], [1.252, 3.674, 9.199], [2.048, 8.758, 4.547], [0.374, 2.485, 9.39], [4.874, 5.928, 8.433], [3.802, 8.15, 4.411]]}}, "notes_on_the_results": {"known_limit": "A later test found that the cells of amorphous B₆₁H₃₃C₆ at 1.911 g/cm³ (a packing of 92) have partly unmixed. On average, B is 83% of the atoms in a cell's richer half and 39% in the other, where a random mix would give about 68% and 54%. The means over the cells may therefore depend on their size, and needn't be a uniform film's. "}, "run_times": ["melt and quenches on learned NEPs in LAMMPS, and an anneal on PET-MAD-S 1.6, 6 runs (129 to 132 atoms): 10,218 to 10,458 s each on 4 vCPUs (AMD EPYC).", "r²SCAN+rVV10 relaxation in VASP, 6 runs (129 to 132 atoms): 537 to 999 s each on 16 vCPUs (AMD EPYC, Intel Xeon).", "r²SCAN response to a field in VASP, with no result, 2 runs: 2,227 to 2,982 s each on 16 vCPUs (AMD EPYC).", "r²SCAN+rVV10 elastic constants in VASP, with no result, 2 runs: 441 to 586 s each on 16 vCPUs (AMD EPYC, Intel Xeon).", "HSE06 levels in VASP, 4 runs (129 to 132 atoms): 34 to 126 s each on 16 vCPUs (AMD EPYC, Intel Xeon).", "r²SCAN optical spectrum in VASP, 4 runs (129 to 132 atoms): 146 to 281 s each on 16 vCPUs (AMD EPYC, Intel Xeon).", "r²SCAN+rVV10 elastic constants in VASP, 4 runs (129 to 132 atoms): 1,118 to 3,792 s each on 16 vCPUs (AMD EPYC).", "r²SCAN response to a field in VASP, 2 runs (129 to 132 atoms): 360 to 1,149 s each on 16 vCPUs (AMD EPYC, Intel Xeon).", "r²SCAN+rVV10 force constants in VASP, 2 runs (129 to 132 atoms): 632 to 667 s each on 16 vCPUs (AMD EPYC)."]}